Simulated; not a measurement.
{"formula": "EuNiB3O7", "space_group": "Cmme", "property": "orbital make-up of the electronic states", "method": {"name": "r²SCAN+U (U = 2.4 eV on Ni), with Löwdin's projections of the states", "program": "our DFT code", "known_error": "In our tests on eleven compounds of Cr to Ni, VASP's U, which acts on other orbitals than our DFT code's, gave the d states 1 to 9 points more of the valence edge, in one made the lowest empty state another band's, and moved the d states' centre up by up to 0.4 eV and the anion's p down by up to 0.6 in the five where those were compared, while another choice of orbitals often changes a share by 10 to 60% of itself."}, "notes": ["Our DFT code projects the states on free atoms' orbitals, made orthogonal by Löwdin's method, and our own script averages over energy, so counts and shares are approximate.", "A shell's centre is the mean energy of the middle 80% of its filled states, over all its element's atoms, and its marks are the means around their 10% and 90% points. Its count includes its share of the bonds, so a formally empty shell has one too.", "What a shell has below the lowest energy that is counted, as in the 2s bands of N, O and F, is left out, so its count can be short.", "Energies are from the Fermi level, and states are counted down to −12 eV. A shell may have gaps between its marks, so its centre is a mean and needn't be a level. Weight in a distant band can pull a mark far out, and the centre too.", "The U lowers the filled states of the shell that it acts on and raises the empty ones, so these figures depend on its size.", "Densities of states are of both spins, and are converged to about 5%, except beside narrow peaks and in dips. Those at the Fermi level are averaged over about 0.1 eV, so beside a steep edge they take in its tail.", "The rest of the states lies in shells that aren't named, such as most elements' outer s, or in no orbital, as between the atoms. Most metals' empty p shells aren't projected on, so their neighbours' counts and shares take in part of that weight.", "The d shell of Eu is wide enough to take in part of the neighbours' states, so its weight in the filled states and at the Fermi level can be too high.", "These states are calculated without spin–orbit coupling, which would split Eu 4f.", "The remaining notes are on the crystal's structure and ground state.", "r²SCAN can make the volume of a compound of divalent Eu 5% too small. It also binds trivalent Eu too weakly, by about 0.6 eV for each Eu atom beyond its usual error, in our test against measurement.", "r²SCAN+U can choose the wrong magnetic order, or give one to a crystal that really has none."], "caution": "The crystal's structure or ground state is in some doubt; see the notes after the results.", "structure": {"cell": {"a": 7.953, "b": 11.764, "c": 4.546}, "sites": [["Eu", "4e", 0.25, 0.25, 0], ["Ni", "4c", 0, 0, 0], ["B", "4b", 0.25, 0, 0.5], ["B", "8m", 0, 0.1364, 0.4573], ["O", "4g", 0, 0.25, 0.3228], ["O", "8m", 0, 0.1408, 0.7677], ["O", "16o", 0.1481, 0.0761, 0.3144]], "relaxed_in": "r²SCAN+U (U = 2.4 eV on Ni)", "starting_structure": "a guess, made by putting other elements into another crystal's structure, and relaxing or resizing it with learned potentials"}, "values": {"filled_shells": {"Eu 5d": {"electrons_per_atom": 1.0, "centre_eV": -4.09, "lower_mark_eV": -7.2, "upper_mark_eV": -1.8}, "Eu 4f": {"electrons_per_atom": 6.4, "centre_eV": -1.04, "lower_mark_eV": -1.8, "upper_mark_eV": -0.5}, "Ni 3d": {"electrons_per_atom": 8.2, "centre_eV": -2.92, "lower_mark_eV": -5.7, "upper_mark_eV": -1.2}, "B 2p": {"electrons_per_atom": 1.0, "centre_eV": -6.54, "lower_mark_eV": -9.1, "upper_mark_eV": -3.9}, "O 2p": {"electrons_per_atom": 4.9, "centre_eV": -4.24, "lower_mark_eV": -8.0, "upper_mark_eV": -1.5}}, "states_at_the_fermi_level_per_eV_per_atom": 0.22, "mean_states_per_eV_per_atom_in_ranges_from_the_fermi_level": {"−1.5 to 0 eV": 0.52, "−0.3 to 0 eV": 0.25, "0 to 0.3 eV": 0.28, "0 to 1.5 eV": 0.055}, "shares_at_the_fermi_level_percent": {"Eu 4f": 67, "O 2p": 24, "Ni 3d": 7, "the rest": 2}, "states_at_the_fermi_level_per_eV_per_atom_of_its_element": {"Eu 5d": 0.008, "Eu 4f": 1.75, "Ni 3d": 0.18, "B 2p": 0.003, "O 2p": 0.088}}, "ground_state": {"method": "r²SCAN+U", "program": "our DFT code", "energy_above_hull_meV_per_atom": 0, "magnetic_order": "ferromagnetic", "kind_of_order_is_decided_in_this_method": false}, "notes_on_the_results": {"notes": ["Within 1.5 eV of the Fermi level the density of states, per eV and atom and averaged over about 0.1 eV, is highest (0.95) at −0.75 eV. It stays above half of that from −0.88 to −0.63 eV. Within 1.5 eV of the Fermi level it is lowest (0.000) at the upper end of that range.", "The remaining notes are on the crystal's structure and ground state.", "Its Eu has a moment of about 6 μB, which marks it as trivalent, or nearly so. The real trivalent ion has no moment in its ground state, since its orbital moment, which is left out here, cancels its spin. r²SCAN+U also puts its one empty majority-spin 4f level at or just above the Fermi level, which closes any real gap or makes it far too narrow.", "The electrons with a U may settle in several states, and this is the lowest that a search found in this cell.", "The ground state's Fermi level lies about 0.3 eV below a gap of about 3.2 eV, with 2 holes between them for every 24 atoms. r²SCAN puts europium's filled 4f states too high, which often closes a gap, and then makes its magnetic order unreliable. In that functional the crystal's electrons nearly fill whole bands, so the real one may well be a semiconductor."]}, "run_times": {"this_property": ["Our DFT code, r²SCAN+U single point with density of states (48 atoms, 120 k-points, 750-point k-mesh for the density of states, spin-polarised): 13 min on 16 vCPUs (Intel Xeon)."]}}